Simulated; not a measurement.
{"material": "amorphous Hf₇₉La₂₁ oxynitride with 7% N", "nominal_atomic_percent": {"Hf": 27.91, "La": 7.42, "N": 4.53, "O": 60.15}, "how_its_cells_were_made": "The learned potential PET-MAD-S 1.6 cooled 6 melts of about 100 atoms (starting temperature 4400 to 4500 K) at 97 to 99 K/ps, with its pressure corrected to DFT's, to 45% of their starting temperature, and then to 300 K in a few ps. VASP, in r²SCAN+rVV10 without spin, then relaxed each glass's atoms and volume at 0 K. Springs kept the hot anions from pairing. So fast a quench leaves more disorder than a real glass has, and the composition may really crystallise or unmix.", "cell": "Number 1 of 6. One cell's values scatter about the glass's.", "atoms_in_the_cell": {"Hf": 28, "La": 7, "N": 5, "O": 59}, "structure": {"method": "A learned potential's quench, last relaxed in r²SCAN+rVV10 by our DFT code.", "cubic_cell_side_angstrom": 10.95, "positions_angstrom": {"Hf": [[5.98, 9.76, 10.81], [4.13, 4.13, 7.21], [3.78, 3.6, 3.93], [6.84, 10.78, 5.09], [3.71, 0.62, 5.62], [1.08, 7.69, 8.23], [6.88, 2.46, 0.1], [9.92, 7.02, 5.66], [7.26, 7.81, 3.13], [3.59, 1.69, 9.76], [7.22, 5.31, 5.84], [7.22, 6.0, 0.24], [7.64, 8.19, 7.9], [9.13, 8.67, 0.06], [0.65, 8.61, 2.97], [9.2, 0.55, 9.15], [1.16, 4.54, 5.87], [9.01, 2.49, 5.77], [3.76, 4.6, 0.23], [4.93, 6.78, 8.91], [3.91, 9.67, 8.17], [4.57, 0.59, 2.21], [1.0, 1.42, 3.87], [1.16, 1.7, 7.57], [6.9, 3.44, 3.25], [6.53, 1.87, 7.62], [9.9, 10.16, 6.17], [0.57, 6.57, 0.26]], "La": [[9.41, 4.71, 8.76], [1.37, 10.25, 0.02], [3.84, 7.41, 5.5], [3.79, 7.5, 1.82], [9.81, 4.88, 2.7], [9.06, 0.43, 2.45], [0.44, 2.56, 0.28]], "N": [[8.27, 6.69, 4.42], [7.55, 3.49, 6.95], [7.95, 9.59, 9.51], [10.72, 3.12, 6.61], [8.56, 6.38, 7.11]], "O": [[7.58, 9.74, 3.55], [4.94, 2.68, 8.43], [8.43, 3.95, 4.5], [9.68, 9.13, 1.89], [2.48, 3.28, 10.54], [6.96, 6.81, 9.26], [2.06, 9.43, 8.9], [3.68, 4.75, 2.28], [1.71, 3.4, 4.24], [4.61, 8.5, 9.99], [3.48, 9.63, 6.19], [8.05, 2.64, 1.7], [3.22, 5.02, 5.5], [4.37, 2.59, 5.76], [0.82, 10.71, 2.69], [5.44, 7.56, 3.68], [1.61, 0.85, 5.75], [8.31, 0.81, 6.87], [5.06, 10.82, 4.14], [10.69, 2.36, 2.59], [3.08, 1.36, 3.59], [2.48, 6.14, 0.23], [10.35, 8.51, 7.31], [0.0, 6.81, 2.25], [7.31, 5.25, 2.11], [10.06, 0.76, 4.78], [0.45, 6.07, 9.17], [9.16, 6.64, 10.92], [4.99, 2.89, 0.07], [10.82, 4.67, 0.53], [2.38, 7.95, 3.74], [4.0, 5.02, 9.05], [3.19, 0.8, 7.75], [10.93, 8.38, 10.15], [10.71, 5.41, 4.74], [5.73, 4.53, 4.46], [4.77, 9.63, 1.51], [2.23, 3.48, 7.46], [5.24, 2.48, 2.77], [5.61, 0.32, 6.65], [5.48, 5.76, 6.95], [5.21, 6.11, 0.12], [4.91, 0.03, 9.56], [7.17, 8.13, 0.97], [10.55, 8.84, 4.74], [1.56, 1.24, 9.52], [5.69, 8.43, 7.56], [6.42, 0.55, 0.98], [9.95, 2.41, 9.36], [7.39, 1.47, 9.4], [1.7, 8.39, 1.2], [10.66, 0.18, 7.79], [7.59, 4.22, 10.33], [9.92, 0.13, 0.01], [3.23, 7.49, 7.89], [8.04, 9.35, 6.18], [3.21, 0.82, 0.7], [1.0, 6.54, 6.54], [7.47, 1.55, 4.29]]}}, "density": {"method": "The volume that VASP's r²SCAN+rVV10 gave after the learned potential's quench.", "known_error": "It was 4% from the measured density (root mean square) in 45 oxide glasses and dense films.", "g_per_cm3": 8.83}, "thermal_conductivity": {"method": "Calculated by the harmonic theory of Allen and Feldman, in r²SCAN+rVV10 without spin, by our plane-wave PAW DFT code. That relaxed the cell's atoms again at its volume, to 0.003 eV/Å, and found its force constants by perturbation theory, at 500 eV and Γ. They were interpolated to 4×4×4 wavevectors, with the long-ranged forces of the Born charges. A mode's diffusivity sums its couplings to the others by the heat flux, and we gave that sum's delta function a Gaussian's standard deviation of 1.1 meV, which is four spacings of the lower half of the modes. The modes have Bose–Einstein statistics, and the structure is frozen at every temperature. Anharmonicity, the long free paths of sound waves, any electrons' heat and a film's interfaces are left out.", "known_error": "It usually reads low, and it failed its check on films. For about 55 bulk oxide glasses at room temperature, it gave a median 0.8 of the measured value, and 0.65 to 1.1 for eight in ten. About a quarter of those were measured as diffusivities, which we multiplied by our own heat capacities. For 19 oxide and nitride films the median was 0.8 too, but that range was 0.5 to 1.6, and it predicted the changes between one laboratory's films no better than assuming none. In–Zn and In–Ga–Zn oxides read 0.45 to 0.75, and no oxide of Hf or Zr could be checked. Other temperatures are nearly unchecked, and the cold values can be much lower still, as Si₃N₄'s was at 100 K.", "at_300_k_w_per_m_k": 0.794, "along_x_y_and_z_at_300_k_w_per_m_k": [0.746, 0.845, 0.79], "by_temperature_w_per_m_k": {"100 K": 0.422, "150 K": 0.564, "200 K": 0.668, "250 K": 0.742, "300 K": 0.794, "400 K": 0.857, "500 K": 0.892, "600 K": 0.913}}, "dielectric_response": {"method": "Perturbation theory in r²SCAN+rVV10 by our DFT code, on a shifted 2×2×2 mesh, with the ions' part from the harmonic modes at Γ. One soft mode can dominate that part in a cell.", "known_error": "These weren't themselves checked against measurements. In 356 oxide cells both constants were a median 2% above those of a method in VASP, whose static constant erred by about 25% against measured oxides. That one was 1.6 to 1.8 times too high for five of nine films with much La or Zr, and only 0.4 to 0.6 of the four highest measured constants, those of Nb₂O₅, SrTa₂O₆, LaLuO₃ and a bismuth borate.", "electronic_dielectric_constant": 4.57, "static_dielectric_constant": 23.2, "mean_born_charges_e": {"Hf": 4.91, "La": 4.33, "N": -3.09, "O": -2.58}}, "run_times": ["r²SCAN+rVV10 relaxation, perturbation theory with a field and Allen–Feldman sums in our DFT code (99 atoms): 875 s on 16 vCPUs (AMD EPYC)."]}